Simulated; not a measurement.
{"formula": "Na2InGaO4", "space_group": "P2/m", "property": "relaxed structure and formation energy", "method": {"name": "r²SCAN", "program": "dft", "known_error": "On oxides and halides in our tests, it missed measured formation enthalpies by 0.07 eV per atom and volumes by 1% on average. Its competing phases and elements may have used any of our builds. Put on one zero, their energies agreed within 0.13 meV per atom in nine of ten, but about one magnetic run in fifty ended in another state."}, "notes": ["A learned potential took the relaxation's first steps, and DFT finished it. No distortion of lower symmetry was looked for, except any that an order of spins or orbitals brings, so the crystal may be unstable against one.", "The hull is built from a list of measured and predicted phases of these elements, in the same method. Most of those were relaxed by a learned potential and then loosely by DFT, which in a few left the potential's cell as it was.", "A label such as Na1 counts that element's sites, in the structure's order.", "The formation energy is relative to bcc Na, tetragonal In, α-Ga and O₂ molecules.", "Our list of phases has no other structure of this formula, so none was compared.", "The gap in r²SCAN is typically 20 to 30% too narrow, by our tests."], "structure": {"cell": {"a": 5.4, "b": 3.116, "c": 5.669, "beta": 108.4}, "sites": [["Na", "1a", 0, 0, 0], ["Na", "1e", 0.5, 0.5, 0], ["In", "1f", 0, 0.5, 0.5], ["Ga", "1g", 0.5, 0, 0.5], ["O", "2m", 0.2563, 0, 0.708], ["O", "2n", 0.2805, 0.5, 0.2966]], "relaxed_in": "r²SCAN", "before_relaxation": {"source": "a calculated one from the Alexandria database", "space_group": "P2/m", "cell": {"a": 5.476, "b": 3.163, "c": 5.769, "beta": 108.32}, "sites": [["Na", "1a", 0, 0, 0], ["Na", "1e", 0.5, 0.5, 0], ["In", "1f", 0, 0.5, 0.5], ["Ga", "1g", 0.5, 0, 0.5], ["O", "2m", 0.2558, 0, 0.7078], ["O", "2n", 0.2801, 0.5, 0.2967]]}}, "values": {"formation_energy_eV_per_atom": -1.928, "energy_above_hull_meV_per_atom": 42, "cohesive_energy_eV_per_atom": 4.27, "band_gap_eV": 3.05, "gap_is_direct": true, "least_direct_gap_eV": 3.05, "density_g_per_cm3": 5.4, "volume_Å3_per_atom": 11.31, "magnetic_order": "none", "dimensions_of_bonding": 3, "is_polar": false, "nearest_neighbours_Å": {"Ga–O": 2.03, "In–O": 2.17, "Na–O": 2.34}, "neighbours": {"Na1": "6 O (4 at 2.44 and 2 at 2.47 Å) [NaO₆ octahedron, angles 79 to 101°]", "Na2": "6 O (2 at 2.34 and 4 at 2.35 Å) [NaO₆ octahedron, angles 78 to 102°]", "In": "6 O at 2.17 Å [InO₆ octahedron, angles 82 to 98°]", "Ga": "6 O (2 at 2.03 and 4 at 2.07 Å) [GaO₆ octahedron, angles 83 to 97°]", "O1": "1 Ga at 2.03 Å, 2 In at 2.17 Å and 3 Na (2 at 2.35 and 1 at 2.47 Å)", "O2": "2 Ga at 2.07 Å, 1 In at 2.17 Å and 3 Na (1 at 2.34 and 2 at 2.44 Å)"}, "shortest_distances_of_other_pairs_Å": {"Na–Na": 3.12, "In–In": 3.12, "Ga–Ga": 3.12, "In–Ga": 3.12, "Na–In": 3.23, "Na–Ga": 3.23}, "lowest_mixture_of_other_formulas": [{"formula": "NaGaO2", "space_group": "Pna2_1", "share_of_atoms": 0.5, "formation_energy_eV_per_atom": -2.06, "structure_is_from": "the Materials Project"}, {"formula": "NaInO2", "space_group": "R-3m", "share_of_atoms": 0.5, "formation_energy_eV_per_atom": -1.88, "structure_is_from": "the Materials Project"}], "energy_above_that_mixture_meV_per_atom": 42}, "notes_on_the_results": {"notes": ["Through its 6 O, Na1 shares edges with 6 Na, 4 In and 2 Ga, and corners with 6 Ga. Through its 6 O, Na2 shares edges with 6 Na, 2 In and 4 Ga, and corners with 6 In. Through its 6 O, In shares edges with 6 Na, 2 In and 4 Ga, and corners with 6 Na. Through its 6 O, Ga shares edges with 6 Na, 4 In and 2 Ga, and corners with 6 Na.", "No moments survive from a start with parallel spins.", "The band gap is direct, at Γ. The valence bands are as high at the zone-boundary point k = (0.5, 0, 0), to within 0.01 eV. Here k is in the reciprocal axes of the conventional cell."]}, "run_times": {"relaxation_and_ground_state": ["The learned potential PET-MAD, first guess at the structure, which DFT may not use (8 atoms): 11 s on 4 vCPUs (AMD EPYC).", "r²SCAN single point, 2 runs (8 atoms): 8 s (96 k-points, spin-polarised) and 12 s (420 k-points) on 4 vCPUs (Intel Xeon).", "r²SCAN relaxation (8 atoms, 96 k-points, 5 steps): 10 s on 4 vCPUs (Intel Xeon).", "r²SCAN single point with band energies, 2 runs (8 atoms, 96 k-points): 6 s (bands at 21 k-points) and 17 s (bands at 192 k-points) on 4 vCPUs (Intel Xeon).", "Together these used 4.3 vCPU-minutes."]}}